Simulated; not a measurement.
{"formula": "Mg4AuGa", "space_group": "R-3m", "property": "relaxed structure and formation energy", "method": {"name": "r²SCAN", "program": "our DFT code", "known_error": "On alloys and other crystals with few anions or none in our tests, it missed measured formation enthalpies by 0.05 eV per atom and volumes by 1.5% on average. Its competing phases and elements may have used any of our builds. Put on one zero, their energies agreed within 0.13 meV per atom in nine of ten, but about one magnetic run in fifty ended in another state."}, "notes": ["A learned potential took the relaxation's first steps, and DFT finished it. No distortion of lower symmetry was looked for, except any that an order of spins or orbitals brings, so the crystal may be unstable against one.", "The values with spin–orbit coupling rest on a further run, with no atom moved. All the others leave it out. In our tests on six compounds, our DFT code and VASP differed by 0.01 eV per atom on average in the coupling's effect on the formation energy.", "The hull is built from a list of measured and predicted phases of these elements, in the same method. Most of those were relaxed by a learned potential and then loosely by DFT, which in a few left the potential's cell as it was.", "In our tests the cohesive energies of 22 transition metals missed by 0.4 eV per atom on average, and a compound carries its elements' errors in proportion.", "The states at the Fermi level are averaged over about 0.1 eV.", "A label such as Mg1 counts that element's sites, in the structure's order.", "The formation energy is relative to hcp Mg, fcc Au and α-Ga.", "Our list of phases has no other structure of this formula, so none was compared."], "caution": "Some of these results are doubtful; see the notes after them.", "values": {"formation_energy_eV_per_atom": -0.273, "energy_above_hull_meV_per_atom": 74, "cohesive_energy_eV_per_atom": 2.46, "band_gap_eV": 0.0, "states_at_fermi_level_per_eV_per_atom": 0.36, "unenhanced_sommerfeld_coefficient_mJ_per_K2_per_mol_of_atoms": 0.84, "density_g_per_cm3": 4.57, "volume_Å3_per_atom": 22.02, "magnetic_order": "none", "formation_energy_with_spin_orbit_eV_per_atom": -0.285, "band_gap_with_spin_orbit_eV": 0.0, "states_at_fermi_level_with_spin_orbit_per_eV_per_atom": 0.34, "dimensions_of_bonding": 3, "is_polar": false, "nearest_neighbours_Å": {"Mg–Au": 2.77, "Mg–Ga": 2.78}, "neighbours": {"Mg1": "3 Ga at 2.78 Å, 1 Au at 2.78 Å and 6 Mg (3 at 3.21 and 3 at 3.22 Å)", "Mg2": "3 Au at 2.77 Å, 1 Ga at 2.79 Å and 6 Mg (3 at 3.19 and 3 at 3.22 Å)", "Au": "8 Mg (6 at 2.77 and 2 at 2.78 Å) [cube]", "Ga": "8 Mg (6 at 2.78 and 2 at 2.79 Å) [cube]"}, "lowest_mixture_of_other_formulas": [{"formula": "Mg3Au", "space_group": "P6_3cm", "share_of_atoms": 0.667, "formation_energy_eV_per_atom": -0.434, "structure_is_from": "the Materials Project"}, {"formula": "MgGa", "space_group": "Cmcm", "share_of_atoms": 0.333, "formation_energy_eV_per_atom": -0.173, "structure_is_by_analogy": true}], "energy_above_that_mixture_meV_per_atom": 74}, "structure": {"cell": {"a": 4.538, "c": 22.219}, "sites": [["Mg", "6c", 0, 0, 0.1251], ["Mg", "6c", 0, 0, 0.3743], ["Au", "3a", 0, 0, 0], ["Ga", "3b", 0, 0, 0.5]], "relaxed_in": "r²SCAN", "before_relaxation": {"source": "a calculated one from the Alexandria database", "space_group": "C2/m", "cell": {"a": 8.771, "b": 3.603, "c": 8.906, "beta": 113.74}, "sites": [["Mg", "4i", 0.149, 0, 0.349], ["Mg", "4i", 0.3543, 0, 0.1425], ["Au", "2a", 0, 0, 0], ["Ga", "2d", 0, 0.5, 0.5]]}}, "notes_on_the_results": {"notes": ["The crystal's relaxation moved far from the starting structure.", "The crystal's relaxation began in space group C2/m with 6 atoms in the primitive cell, and ended within 0.03 Å of the higher symmetry of space group R-3m.", "No moments survive from a start with parallel spins."]}, "run_times": {"relaxation_and_ground_state": ["The learned potential PET-MAD, first guess at the structure, which DFT may not use (6 atoms): 13 s on 4 vCPUs (AMD EPYC).", "Our DFT code, r²SCAN single point, 4 runs (6 atoms): from 6 s (100 k-points, spin-polarised) to 10 s (256 k-points, spin-polarised, light settings) on 4 vCPUs, summing to 32 s.", "Our DFT code, r²SCAN relaxation, 3 runs (6 atoms): from 7 s (864 k-points, 4 steps) to 23 s (405 k-points, 17 steps) on 16 vCPUs (Intel Xeon), summing to 43 s.", "Our DFT code, r²SCAN single point with band energies (6 atoms, 392 k-points, bands at 180 k-points): 10 s on 4 vCPUs (AMD EPYC).", "Our DFT code, r²SCAN single point with density of states (6 atoms, 200 k-points, 1,600-point k-mesh for the density of states): 12 s on 4 vCPUs (Intel Xeon).", "Our DFT code, r²SCAN+SOC single point with density of states (6 atoms, 200 k-points, 1,600-point k-mesh for the density of states): 16 s on 16 vCPUs (Intel Xeon).", "Together these used 20 vCPU-minutes."]}}